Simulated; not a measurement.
{"formula": "Sr2Pt4AuAs3", "space_group": "P-4m2", "property": "optical response and colour of a metal", "method": {"name": "r²SCAN", "program": "dft", "known_error": "In our tests on 21 metals, its reflectance near 633 nm missed the measured one by 4 percentage points in the median, but by 19 to 28 in copper, TiN and AuAl₂, and in an earlier test by 38 in VN."}, "notes": ["The spectrum is that of independent particles, without local fields or spin–orbit coupling. The free electrons' damping isn't calculated, but taken as 0.1 eV. The transitions between bands are smeared by 0.1 eV, and their lifetimes, which would smooth peaks and dips, are left out.", "A reflectance is a flat surface's at normal incidence, and the colour is that of its mirror reflection in daylight. They and ε are means over polarisations. The film is free-standing and has that mean ε, and the sunlight is AM1.5G. The sphere is far smaller than the wavelength, and a value for a range is a mean over photon energy. The dip is the lowest clear local minimum from 390 to 750 nm, and its place is only rough.", "The lowest plasmon is taken as the first energy at which ε₁ rises through zero with an ε₂ under 2, or under 5 if that zero is sharp. The strongest peak of energy loss can lie far higher. Over 8 eV ε₁ often grazes zero, so the plasmon can be many eV wide, and another zero could have counted. Its energy hasn't been tested against measurement."], "structure": {"cell": {"a": 4.525, "c": 9.948}, "sites": [["Sr", "2g", 0, 0.5, 0.2541], ["Pt", "1a", 0, 0, 0], ["Pt", "1b", 0.5, 0.5, 0], ["Pt", "2g", 0, 0.5, 0.6365], ["Au", "1c", 0.5, 0.5, 0.5], ["As", "1d", 0, 0, 0.5], ["As", "2g", 0, 0.5, 0.8791]], "relaxed_in": "r²SCAN", "starting_structure": "a calculated one from the Alexandria database"}, "values": {"unscreened_plasma_energy_of_free_electrons_eV": 4.24, "least_unscreened_plasma_energy_over_polarisations_eV": 3.16, "polarisation_of_plasmon_and_onset": "across c", "lowest_plasmon_eV": 13.29, "interband_onset_eV": null, "reflectance_percent": {"450 nm": 45, "550 nm": 54, "633 nm": 47, "650 nm": 45}, "permittivity_at_633_nm": {"ε1": 4.5, "ε2": 16}, "dip_in_reflectance": {"wavelength_nm": 670, "reflectance_percent": 45}, "interband_ε2": {"0.5 eV": 31, "0.75 eV": 26, "1 eV": 19, "1.25 eV": 16, "1.5 eV": 15, "2 eV": 17, "3 eV": 9.4, "5 eV": 6.1}, "colour_CIELAB": {"L*": 77, "a*": -5, "b*": 6, "C*": 8}, "sunlight_absorbed_by_an_opaque_piece_percent": 47, "daylight_through_a_10_nm_film_percent": 28, "width_of_hyperbolic_range_eV": 0.0, "absorption_of_a_small_sphere_in_water_um2_per_um3": {"400 to 700 nm": 20, "700 to 1350 nm": 8.2}, "mean_interband_ε2_from_800_to_2500_nm": 21}, "ground_state": {"method": "r²SCAN", "program": "dft", "energy_above_hull_meV_per_atom": 106, "magnetic_order": "none"}, "notes_on_the_results": {"notes": ["The free electrons' plasma energy is 4.24 eV (4.7 across c and 3.2 along c). The plasmon is given for light polarised across c, where the crystal conducts best. That polarisation's ε₁ first rises through zero at 1.45 eV, but with an ε₂ of 15 that is too damped to count as a plasmon. The lowest zero that is sharp, or has little loss, is the plasmon at 13.29 eV.", "For light polarised across c, the ε₂ of the transitions between bands is already over 1 at 0.3 eV, the lowest energy that is looked at, so no onset is given. A clear window, in which it stays under 1 just above the plasmon, is looked for only where the plasmon lies under 5 eV.", "At 633 nm, by axis, ε is 6.8 + 14i across c and −0.16 + 20i along c. Depending on the polarisation, it reflects 43% across c and 54% along c, a contrast of 11 points.", "The absorption of a small sphere of it in water has no strong, clear peak between 0.5 and 5 eV, but rises to 50 μm² per μm³ by 5 eV. The sphere's plasmon needs ε₁ near −3.5 and a small ε₂.", "From 3.12 eV to 3.73 eV, ε₁ is negative for one polarisation and positive for another, and that is the widest of several such stretches. But to count as hyperbolic it has to be larger in size than ε₂ in both, and no such range is 0.05 eV wide. Within that stretch it comes nearest at 3.15 eV, where ε is −0.63 + 9.8i across c and 0.38 + 4.7i along c."]}, "run_times": {"this_property": ["r²SCAN single point with independent-particle optics (10 atoms, 294 k-points, 147-point k-mesh for the optics, 170 bands, k·p interpolation between the k-points): 71 s on 4 vCPUs (Intel Xeon)."]}}